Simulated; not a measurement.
{"formula": "EuCu4As2", "space_group": "R-3m", "property": "Mössbauer parameters", "of": {"nucleus": "151Eu"}, "method": {"name": "r²SCAN", "program": "dft", "known_error": "In our tests its isomer shifts missed 26 measured ones by 1.3 mm/s on average, of a range of 14."}, "notes": ["The parameters are for atoms at rest. Velocities are for the γ ray of 21.54 keV. The coupling is eQVzz, for the ground level's tabulated quadrupole moment Q of +903 mb (Stone, IAEA, INDC(NDS)-0833, 2021).", "The isomer shift is against EuF₃, from the density at the nucleus by a straight line that is fitted to the measured shifts of 26 sites. It spreads the shifts of Eu(II) about half as widely again as they are measured. For Eu(III) it has held only in oxides and a fluoride. Beside Cl and Br, r²SCAN left that ion partly divalent, and its shift 4 mm/s too low. We haven't compared this nucleus's calculated couplings with measured ones.", "Spin–orbit coupling is left out, which can move the gradients at and beside Eu. In our tests it moved some heavy elements' by next to nothing, and Bi's in Bi₂Se₃ by over half.", "The gradients are those of the magnetic state, whose order, uneven filling of the orbitals or slight distortion can give a site a gradient or an asymmetry that the structure's symmetry forbids.", "In a metal, Eu that is really trivalent or of intermediate valence can come out too nearly divalent, with a shift that is several mm/s too low.", "The remaining notes are on the crystal's structure and ground state.", "r²SCAN puts Eu's filled 4f levels too high, which narrows the gap of a compound of divalent Eu or closes it, and its volume can be 5% too small. It also binds trivalent Eu too weakly, by about 0.6 eV for each Eu atom beyond its usual error, in our test against measurement.", "A non-collinear magnetic order, of which none was calculated, may be lower.", "r²SCAN can choose the wrong magnetic order in a metal."], "structure": {"cell": {"a": 4.131, "c": 23.011}, "sites": [["Eu", "3a", 0, 0, 0], ["Cu", "6c", 0, 0, 0.1459], ["Cu", "6c", 0, 0, 0.4402], ["As", "6c", 0, 0, 0.2513]], "relaxed_in": "r²SCAN", "starting_structure": "a measured one from the Crystallography Open Database"}, "values": {"sites": {"Eu": {"isomer_shift_mm_per_s": -9.4, "quadrupole_coupling_mm_per_s": -3.75, "Vzz_1e21_V_per_m2": -2.98, "asymmetry": 0, "Vzz_axis": "along c (towards a neighbouring Cu)"}}}, "ground_state": {"method": "r²SCAN", "program": "dft", "energy_above_hull_meV_per_atom": 24, "magnetic_order": "ferromagnetic"}, "notes_on_the_results": {"notes": ["No hyperfine field is given, since in our tests at Eu and Gd its contact part was 3 to 8 times the whole measured field."]}, "run_times": {"this_property": ["r²SCAN single point with electric field gradients, 2 runs (7 atoms, spin-polarised): 58 s (2,048 k-points) and 79 s (4,000 k-points) on 16 vCPUs (AMD EPYC)."]}}